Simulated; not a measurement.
{"property": "how strain changes a hop's barrier", "host": "zinc-blende GaSb", "formula": "GaSb", "defect": "an interstitial B", "symbol": "B_i", "method": "Plane-wave PAW DFT, in a supercell of 256 sites with one k-point away from Γ, Gaussian smearing of 0.01 eV and no symmetry, at 0 K and without vibrations, dispersion or spin–orbit coupling. The starts are the lowest form and the highest saddle of the lowest path for long-range travel that a search with elastic bands had found in r²SCAN, without strain and with an older build. r²SCAN relaxed the atoms to 0.005 eV/Å without strain, and to 0.01 at each strain of the series. The saddle, to twice those forces, came from a minimum-mode search that tested its curvature and order once but not its ends, and was mostly followed by relaxations across that mode and our own Newton steps along it. HSE06 and PBEsol each moved the atoms again, without strain. Each method has its own lattice and elastic constants, and its cutoff's middle is 450 eV in r²SCAN, 390 eV in HSE06 and 390 eV in PBEsol. Each relaxed cell was searched for lower electronic states. A strained one starts from the unstrained structure and magnetic order, so another form may come lower under strain. Dipoles come from the stress less the perfect supercell's, averaged over the defect's own symmetry. Charged formation energies have Kumagai and Oba's correction, with r²SCAN's static permittivity and its slope in the strain. Their dipoles take the band edge's own slope, in place of the program's estimated offset. A barrier is a plain difference of energies.", "known_error": "This kind missed its check against measurements. The main methods missed five measured migration volumes, all small, by 93% of their mean size on average. Only one was in a host with a gap, germanium, where r²SCAN has the right sign but over twice the size. No saddle's anisotropy was checked. A migration volume can depend on the supercell's size, mostly in oxides and Ge. In r²SCAN a larger supercell changed 13 of 77 migration volumes by over 10% and 0.5 Å³, with a median of 19% among those. Ten of them were among the 32 in oxides, and two among the five in Ge.", "definitions": "Strain and stress are positive in tension. The conventional cell's a lies along x and its b in the plane of x and y, and tensors are listed as xx, yy, zz, yz, xz and xy. The elastic dipole is minus the formation energy's slope in the strain, with the atoms' chemical potentials fixed. The relaxation volume is that energy's slope in the pressure, where 1 Å³ is 6.24 meV/GPa. It's the crystal's change of volume at a fixed number of sites. An atom's listed neighbours are only its nearest, and may leave out bonds that are over about a tenth longer. A charged defect's values depend on where its electrons go, and have the Fermi level tied to the valence band's top unless they name the conduction band. Where a strain splits either edge, dipoles and slopes take its mean. The barrier is the saddle's energy over the lowest form's, which needn't lie beside it, and leaves out the defect's formation. The migration dipole is the saddle's less the mean over the lowest form's orientations, and a positive migration volume means that pressure raises the barrier. Under biaxial strain the crystal is a film on the named plane with a free face, and under uniaxial stress a bar along the named direction with free sides, both by linear elasticity. Slopes are for the printed orientation under each equivalent plane or direction. The series takes at each sign the one that lowers the energy most, as if the defect could turn, and does so for the form and the saddle separately, so it gives the easiest copy of this hop, which needn't be enough for long-range travel. The barrier's slopes hold only while a strain splits the lowest form's orientations by less than kT.", "notes": ["Another saddle on the path lay within 0.15 eV of this one, and could become the highest under strain.", "Another path's top lay within 0.15 eV of this saddle, and could come lower under strain.", "This charge needn't be the stable one at a given Fermi level."], "host_crystal": {"space_group": "F-43m", "a_b_c_Å": {"r²SCAN": [6.132, 6.132, 6.132], "HSE06": [6.141, 6.141, 6.141], "PBEsol": [6.111, 6.111, 6.111]}, "volume_per_atom_Å3": {"r²SCAN": 28.82, "HSE06": 28.94, "PBEsol": 28.53}, "bulk_modulus_GPa": {"r²SCAN": 54, "HSE06": 54, "PBEsol": 48}, "elastic_constants_in_r²SCAN_GPa": {"C11": 87, "C12": 37, "C44": 44}, "band_gap_eV": {"r²SCAN": 0.42, "HSE06": 0.73}, "gap_under_pressure_meV_per_GPa": {"r²SCAN": 141.1, "HSE06": 153.1}}, "lowest_form": {"charge": 1, "net_spin_μB": 0, "structure_in_r²SCAN": {"point_group_within_0.04_Å": "3m", "in_words": "One B has 1 Ga at 1.95 Å and 3 Sb at 2.34 Å, and lies 0.72 Å from a site of Ga, which in the perfect crystal has 4 neighbours at a mean 2.65 Å. One Ga lies between the sites, with 1 B at 1.95 Å and 1 Sb at 2.44 Å. The host's other largest moves are Sb by 1.02 Å.", "nearest_atoms_Å": ["Ga 0.56 0.56 -0.56", "B -0.56 -0.56 0.56", "Sb -1.70 -1.70 -1.14", "Sb 1.14 -1.69 1.69", "Sb -1.70 1.14 1.70", "Sb 1.98 1.98 -1.98"]}, "Bader_charges_and_volumes_in_r²SCAN": "B -0.50 e and 14.6 Å³; Ga +0.39 e and 24.0 Å³; the perfect host's Ga +0.38 e and 20.9 Å³; the perfect host's Sb -0.38 e and 36.8 Å³", "elastic_dipole_eV": {"r²SCAN": [4.7, 4.7, 4.7, -5.5, -5.5, 5.5], "HSE06": [4.2, 4.2, 4.2, -5.5, -5.5, 5.5]}, "relaxation_volume_Å3": {"r²SCAN": 14.2, "HSE06": 12.7}, "relaxation_volume_with_the_Fermi_level_at_the_conduction_band_Å3": {"r²SCAN": 36.8, "HSE06": 37.2}}, "saddle": {"charge": 1, "net_spin_μB": 0, "structure_in_r²SCAN": {"point_group_within_0.04_Å": "m", "in_words": "One B lies between the sites, with 1 Ga at 1.94 Å and 1 Sb at 2.12 Å. One Ga has 1 B at 1.94 Å, 2 Sb at 2.58 Å and 1 Sb at 2.80 Å, and lies 0.80 Å from a site of Ga, which in the perfect crystal has 4 neighbours at a mean 2.65 Å. The host's other largest moves are Sb by 0.62 Å, Sb by 0.30 Å and Sb by 0.30 Å.", "nearest_atoms_Å": ["Ga 0.40 0.79 0.40", "B -0.40 -0.79 -0.40", "Sb -1.65 -1.95 -1.65", "Sb 1.89 1.83 -1.43", "Sb -1.43 1.83 1.89", "Sb 1.59 -1.45 1.59"]}, "Bader_charges_and_volumes_in_r²SCAN": "B -0.39 e and 19.9 Å³; Ga +0.37 e and 20.3 Å³", "elastic_dipole_eV": {"r²SCAN": [6.7, 11.3, 6.7, 3.7, -0.8, 3.7], "HSE06": [6.5, 11.2, 6.5, 3.6, -0.9, 3.6]}, "relaxation_volume_Å3": {"r²SCAN": 24.6, "HSE06": 24.1}, "relaxation_volume_with_the_Fermi_level_at_the_conduction_band_Å3": {"r²SCAN": 47.2, "HSE06": 48.7}}, "hop": {"largest_moves_between_its_ends": "B by (-0.8, 0.2, -0.8) Å and Sb by (-0.6, -0.2, -0.6) Å", "migration_dipole_eV": {"r²SCAN": [2.0, 6.6, 2.0, 3.7, -0.8, 3.7], "HSE06": [2.3, 7.0, 2.3, 3.6, -0.9, 3.6], "PBEsol": [2.6, 6.4, 2.6, 3.3, -0.7, 3.3]}, "migration_volume_Å3": {"r²SCAN": 10.5, "HSE06": 11.5, "PBEsol": 12.9}, "slopes_of_the_barrier": {"meV_per_%_of_biaxial_strain": {"(0 0 1), (1 0 0)": {"r²SCAN": -69, "HSE06": -73, "PBEsol": -66}, "(0 1 0)": {"r²SCAN": 17, "HSE06": 13, "PBEsol": 8}}, "meV_per_%_of_strain_under_uniaxial_stress": {"[1 1 0], [0 1 1]": {"r²SCAN": -72, "HSE06": -73, "PBEsol": -65}, "[1 -1 0], [0 1 -1]": {"r²SCAN": 5, "HSE06": 2, "PBEsol": 3}, "[1 0 -1]": {"r²SCAN": 1, "HSE06": -3, "PBEsol": -3}, "[1 0 1]": {"r²SCAN": 16, "HSE06": 16, "PBEsol": 11}}}, "classical_rates_with_an_assumed_prefactor_of_1e13_per_s": {"at_400_°C": {"log10_of_hops_per_s": {"r²SCAN": 7.4, "HSE06": 6.4, "PBEsol": 5.6}, "factor_at_1_GPa_of_pressure": {"r²SCAN": 0.32, "HSE06": 0.29, "PBEsol": 0.25}, "range_of_the_methods_in_decades": 1.7}}}, "agreement_of_the_methods": "Each of the defect's volumes and slopes has 2 to 3 methods. Of the 9 that aren't close to zero, they agree on every sign, and their range is a median 11% of the largest size.", "series_in_r²SCAN": {"hydrostatic_pressure": {"volume_change_%": [-1.5, 0.0, 1.5], "pressure_GPa": [0.83, 0.0, -0.77], "lowest_form": {"mean_distance_from_B_to_its_1_nearest_Ga_Å": [1.951, 1.952, 1.955]}, "saddle": {"mean_distance_from_B_to_its_1_nearest_Ga_Å": [1.934, 1.936, 1.939]}, "barrier_eV": [0.808, 0.754, 0.703]}, "biaxial_strain_on_(0 0 1)_unless_another_is_named": {"strain_%": [-2.0, -1.0, 0.0, 1.0, 2.0], "stress_GPa": [-1.99, -0.96, 0.0, 0.89, 1.71], "volume_change_per_unit_strain": 1.15, "lowest_form": {"mean_distance_from_B_to_its_1_nearest_Ga_Å": [1.949, 1.951, 1.952, 1.954, 1.956]}, "saddle": {"plane": ["(0 1 0)", "(0 1 0)", null, "(0 0 1)", "(0 0 1)"], "mean_distance_from_B_to_its_1_nearest_Ga_Å": [1.938, 1.937, 1.936, 1.939, 1.943]}, "barrier_eV": [0.741, 0.742, 0.754, 0.686, 0.621]}, "uniaxial_stress_along_[1 1 0]_unless_another_is_named": {"strain_%": [-1.0, 0.0, 1.0], "stress_GPa": [-0.92, 0.0, 0.87], "volume_change_per_unit_strain": 0.56, "lowest_form": {"direction": ["[1 -1 0]", null, "[1 1 0]"], "mean_distance_from_B_to_its_1_nearest_Ga_Å": [1.952, 1.952, 1.954]}, "saddle": {"direction": ["[1 0 1]", null, "[1 1 0]"], "mean_distance_from_B_to_its_1_nearest_Ga_Å": [1.938, 1.936, 1.938]}, "barrier_eV": [0.797, 0.754, 0.737]}}, "run_times": ["r²SCAN relaxation and search for lower states of the perfect supercell, in the DFT code (256 atoms): 336 s on 32 vCPUs (Intel Xeon).", "r²SCAN relaxation and search for lower states, in the DFT code (257 atoms): 663 s on 32 vCPUs (AMD EPYC 9755).", "r²SCAN relaxations and searches for lower states under strain of the perfect supercell, in the DFT code, 6 runs (256 atoms): 1,083 to 1,959 s each on 32 vCPUs (AMD EPYC 9755, Intel Xeon 6975P-C).", "r²SCAN relaxations and searches for lower states under strain, in the DFT code (257 atoms): 4,892 s on 32 vCPUs (Intel Xeon 6975P-C).", "r²SCAN saddle search and search for lower states, in the DFT code (257 atoms): 3,531 s on 32 vCPUs (AMD EPYC 9755).", "r²SCAN saddle searches and searches for lower states under strain, in the DFT code (257 atoms): 10,673 s on 32 vCPUs (AMD EPYC 9755).", "HSE06 relaxation and search for lower states of the perfect supercell, in the DFT code (256 atoms): 101 s on one H100.", "HSE06 relaxation and search for lower states, in the DFT code (257 atoms): 107 s on one H100.", "HSE06 saddle search and search for lower states, in the DFT code (257 atoms): 114 s on one H100.", "PBEsol relaxation and search for lower states of the perfect supercell, in the DFT code (256 atoms): 371 s on 32 vCPUs (AMD EPYC 9755).", "PBEsol relaxation and search for lower states, in the DFT code (257 atoms): 514 s on 32 vCPUs (AMD EPYC 9755).", "PBEsol saddle search and search for lower states, in the DFT code (257 atoms): 690 s on 32 vCPUs (AMD EPYC 9755)."]}